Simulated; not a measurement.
{"material": "HfGe₂ on GaN(0001)", "family": "contacts to nitride semiconductors", "design": {"semiconductor": "GaN", "face": "(0001)", "contact": "HfGe2"}, "name": "HfGe₂ on GaN(0001)", "semiconductor": "GaN", "semiconductor_face": "(0001)", "contact": "HfGe2", "contact_structure": "C49", "contact_space_group": "Cmcm", "spin": "none, so any magnetic order is left out", "terminating_element": null, "segregated_element": null, "method": "Periodic cells of alternating semiconductor and contact, each with two interfaces and its own orientation of the contact, which takes the strain. The learned potential PET-MAD chose each cell's endings and arrangement. Our DFT code then relaxed all but the semiconductor's middle in r²SCAN (PAW, 480 eV). A barrier joins r²SCAN's Fermi level to the bulk's HSE06 band edges through the electrostatic potential in that middle, with spin–orbit coupling in the valence edge. It is the named face's, and the interface energy is the mean of that face's and the opposite one's. The interface energy is against the bulk semiconductor and the strained contact, whose strain energy is the learned potential's, at the chemical potentials given, which are in the middle of any range that is left free, and against the pure element for any added atoms. That with no reservoir has each cell at the potentials that favour it least, of those that the two crystals allow. A relaxation has settled once its forces are under 0.12 eV/Å and the next step promises under 0.03 eV, or once they are under 0.35 eV/Å and two steps have gained under 0.03 eV.", "check_against_measurements": {"summary": "This method failed its comparison with measurements on such contacts. Against published electron barriers of 13 contacts on GaN and AlN, it was 1.16 eV off (root mean square), though studies of n-type and p-type layers differ by more than that among themselves. Within one study, the difference between two contacts was 1.00 eV off, which is worse than the 0.42 eV of predicting none. AlGaN₂, BN, most compounds and interface energies are unchecked. That comparison came before the search was made to favour stoichiometric faces, and a rerun of most of its cases was still worse than predicting none. The calculated gaps of GaN and AlN are 3.15 and 5.61 eV, against a measured 3.43 (Liu et al., MRS Proceedings) and 6.02 (Physical Review B 82, 075208, 2010). So these values are this method's, and aren't known to be a real contact's.", "properties": {}}, "notes": ["with one cell, the barrier is that of the arrangement found, and another search could give a different one", "on this polar face the barrier is rough, as the potential's slope in the semiconductor's middle is followed in a straight line to the face", "every interface is clean and at 0 K; the search lets the outer 3 to 4 Å of each crystal mix, which for a reactive metal can take up most or all of the contact, as that may be only 11 Å thick", "the search is short and can miss the lowest arrangement, and the barriers have no image lowering or band bending", "the k-mesh is shifted to leave out the zone's centre, so states at a band's very edge aren't sampled; a negative barrier means that the Fermi level lies in the band, and its size is rough", "VASP supplied the band edges' small steps from the k-mesh to the true extrema, and the spin–orbit shift", "in choosing the cells, any more or less N than a stoichiometric face has was priced at whichever end of the semiconductor's range of chemical potentials favours it least", "the search could add or remove outer atoms, so the element that meets the contact needn't be the one that usually ends this face"], "electron_barrier_eV": 0.98, "hole_barrier_eV": 2.17, "hse06_band_gap_eV": 3.15, "interface_energy_J_per_m2": 0.67, "interface_energy_with_no_reservoir_J_per_m2": 1.37, "values_are": "means over the cells", "cells_without_a_result": 0, "barrier_standard_error_eV": 0.27, "barrier_standard_error_is": "from the 0.27 eV by which such a contact's cells usually scatter", "chemical_potentials_against_the_elements_eV": {"Ga": -0.65, "N": -0.65, "Hf": -0.72, "Ge": -0.36}, "cells": [{"contact_face": "(010)", "contact_strains_percent": [3.7, -0.4], "area_angstrom2": 44.0, "formula": "Ga41Ge29Hf18N43", "electron_barrier_eV": 0.98, "hole_barrier_eV": 2.17, "interface_energy_J_per_m2": 0.67, "rough_electron_barrier_at_the_opposite_face_eV": 1.05, "k_mesh": [6, 4, 1], "largest_force_eV_per_angstrom": 0.059, "relaxation_settled": true, "thickest_mixed_layer_angstrom": 0.0, "contact_atoms": 47, "contact_atoms_over_3.6_angstrom_from_the_semiconductors": 34, "structure_from_the_learned_potential": {"lattice_angstrom": [[0.0, 5.523, 0.0], [-7.971, -2.761, 0.0], [-0.076, -0.622, 41.936]], "species": ["Hf", "Hf", "Hf", "Ge", "Ge", "Ge", "Ge", "Ge", "Hf", "Hf", "Hf", "Ge", "N", "N", "N", "N", "N", "Ga", "Ga", "Ga", "Ga", "Ga", "N", "N", "N", "N", "N", "Ga", "Ga", "Ga", "Ga", "Ga", "N", "N", "N", "N", "N", "Ga", "Ga", "Ga", "Ga", "Ga", "N", "N", "N", "N", "N", "Ga", "Ga", "Ga", "Ga", "Ga", "N", "N", "N", "N", "N", "Ga", "Ga", "Ga", "Ga", "Ga", "N", "N", "N", "N", "N", "Ga", "Ga", "Ga", "Ga", "Ga", "N", "N", "N", "N", "N", "Ga", "Ga", "Ga", "Ga", "Ga", "Ga", "N", "N", "N", "Ga", "N", "N", "Ga", "Ga", "Ga", "Ga", "N", "N", "N", "Hf", "Hf", "Hf", "Ge", "Ge", "Ge", "Ge", "Ge", "Hf", "Hf", "Hf", "Ge", "Ge", "Ge", "Ge", "Ge", "Ge", "Hf", "Hf", "Hf", "Ge", "Ge", "Ge", "Ge", "Ge", "Ge", "Hf", "Hf", "Hf", "Ge", "Ge", "Ge", "Ge", "Ge", "Ge"], "cartesian_positions_angstrom": [[-6.101, -1.315, -15.925], [-0.789, 4.122, -15.923], [-3.453, 1.283, -15.921], [-0.792, 1.356, -15.302], [-6.023, 1.46, -15.042], [-3.526, 4.036, -15.05], [-7.41, -0.06, -13.526], [-2.146, 0.011, -13.518], [-2.082, 2.738, -12.92], [-7.482, 2.712, -12.919], [-4.778, 0.085, -12.542], [-4.781, 2.837, -12.408], [-1.634, 2.746, -10.847], [-7.924, 2.738, -10.846], [-6.223, 0.002, -10.729], [-3.333, 0.002, -10.726], [-4.778, 2.774, -10.435], [-7.909, -0.891, -10.21], [-1.65, 4.632, -10.202], [-3.18, 1.802, -10.001], [-6.378, 1.8, -10.0], [-4.779, -0.933, -9.827], [-7.962, -0.91, -8.218], [-1.598, 4.613, -8.214], [-3.163, 1.832, -8.071], [-6.396, 1.832, -8.07], [-4.78, -0.919, -7.945], [-1.568, 2.781, -7.506], [-0.021, 0.021, -7.506], [-4.78, 2.73, -7.418], [-6.411, -0.003, -7.426], [-3.15, -0.002, -7.425], [-6.391, -0.002, -5.492], [-3.172, -0.002, -5.491], [-4.781, 2.748, -5.484], [-0.007, 0.01, -5.544], [-1.584, 2.771, -5.544], [-0.009, 1.839, -4.864], [-4.781, -0.921, -4.866], [-6.388, 1.844, -4.865], [-1.582, 4.601, -4.864], [-3.174, 1.844, -4.865], [0.0, 1.841, -2.917], [-4.783, -0.92, -2.917], [-6.377, 1.841, -2.917], [-1.594, 4.602, -2.917], [-3.188, 1.841, -2.917], [-6.377, 0.0, -2.277], [-3.188, 0.0, -2.277], [-4.783, 2.761, -2.277], [0.0, 0.0, -2.277], [-1.594, 2.761, -2.277], [-6.377, 0.0, -0.32], [-3.188, 0.0, -0.32], [-4.783, 2.761, -0.32], [0.0, 0.0, -0.32], [-1.594, 2.761, -0.32], [0.0, 1.841, 0.32], [-4.783, -0.92, 0.32], [-6.377, 1.841, 0.32], [-1.594, 4.602, 0.32], [-3.188, 1.841, 0.32], [0.0, 1.841, 2.277], [-4.783, -0.92, 2.277], [-6.377, 1.841, 2.277], [-1.594, 4.602, 2.277], [-3.188, 1.841, 2.277], [-6.377, 0.0, 2.917], [-3.188, 0.0, 2.917], [-4.783, 2.761, 2.917], [0.0, 0.0, 2.917], [-1.594, 2.761, 2.917], [-6.391, -0.004, 4.918], [-3.181, -0.001, 4.878], [-4.779, 2.763, 4.874], [-0.006, 0.001, 4.889], [-1.594, 2.762, 4.897], [-0.028, 1.823, 5.517], [-4.764, -0.923, 5.468], [-6.374, 1.865, 5.475], [-1.594, 4.604, 5.522], [-3.191, 1.836, 5.493], [-3.186, 0.039, 8.139], [-3.202, 1.846, 7.442], [-6.356, 1.857, 7.453], [-1.596, 4.617, 7.481], [-6.388, 0.006, 7.805], [-0.028, 1.808, 7.58], [-4.781, -0.915, 7.456], [-4.77, 2.769, 8.109], [-1.644, 2.78, 8.129], [0.004, 5.45, 8.214], [-3.337, -1.139, 10.42], [-1.958, 2.823, 10.027], [-7.687, 2.198, 10.044], [-4.638, 2.926, 10.04], [-3.329, 1.554, 11.074], [-0.577, 3.594, 11.307], [-6.286, 3.053, 11.256], [-5.87, 0.32, 11.937], [-0.885, 0.844, 12.297], [-2.48, 4.629, 13.115], [-4.787, 2.156, 13.466], [-7.482, -0.584, 13.906], [-7.473, 2.139, 14.352], [-4.852, -0.602, 14.437], [-2.246, 2.1, 14.395], [-0.867, 3.52, 16.483], [-6.176, -2.038, 16.52], [-3.507, 0.727, 16.51], [-3.515, 3.498, 16.515], [-0.873, 0.718, 16.488], [-6.16, 0.762, 16.529], [-2.194, -0.639, 18.669], [-7.512, -0.644, 18.632], [-4.843, 2.118, 18.67], [-2.186, 2.12, 19.33], [-7.508, 2.116, 19.337], [-4.854, -0.644, 19.335], [-0.868, 3.502, 21.086], [-6.186, -2.015, 21.082], [-3.521, 0.74, 21.081], [-0.868, 0.742, 21.759], [-6.179, 0.748, 21.748], [-3.529, 3.497, 21.749], [-7.502, -0.63, 23.883], [-4.85, 2.123, 23.906], [-2.196, -0.652, 23.883], [-2.199, 2.128, 23.905], [-7.499, 2.123, 23.903], [-4.848, -0.635, 23.889]]}, "structure_relaxed_in_r2scan": {"lattice_angstrom": [[0.0, 5.523, 0.0], [-7.971, -2.761, 0.0], [-0.005, -0.518, 42.042]], "species": ["Hf", "Hf", "Hf", "Ge", "Ge", "Ge", "Ge", "Ge", "Hf", "Hf", "Hf", "Ge", "N", "N", "N", "N", "N", "Ga", "Ga", "Ga", "Ga", "Ga", "N", "N", "N", "N", "N", "Ga", "Ga", "Ga", "Ga", "Ga", "N", "N", "N", "N", "N", "Ga", "Ga", "Ga", "Ga", "Ga", "N", "N", "N", "N", "N", "Ga", "Ga", "Ga", "Ga", "Ga", "N", "N", "N", "N", "N", "Ga", "Ga", "Ga", "Ga", "Ga", "N", "N", "N", "N", "N", "Ga", "Ga", "Ga", "Ga", "Ga", "N", "N", "N", "N", "N", "Ga", "Ga", "Ga", "Ga", "Ga", "Ga", "N", "N", "N", "Ga", "N", "N", "Ga", "Ga", "Ga", "Ga", "N", "N", "N", "Hf", "Hf", "Hf", "Ge", "Ge", "Ge", "Ge", "Ge", "Hf", "Hf", "Hf", "Ge", "Ge", "Ge", "Ge", "Ge", "Ge", "Hf", "Hf", "Hf", "Ge", "Ge", "Ge", "Ge", "Ge", "Ge", "Hf", "Hf", "Hf", "Ge", "Ge", "Ge", "Ge", "Ge", "Ge"], "cartesian_positions_angstrom": [[-6.115, -1.294, -15.947], [-0.792, 4.157, -15.942], [-3.445, 1.328, -15.941], [-0.795, 1.393, -15.313], [-6.041, 1.452, -15.099], [-3.517, 4.107, -15.1], [-7.403, -0.025, -13.548], [-2.16, 0.039, -13.541], [-2.075, 2.765, -12.907], [-7.489, 2.752, -12.909], [-4.785, 0.062, -12.618], [-4.784, 2.828, -12.382], [-1.632, 2.754, -10.833], [-7.927, 2.746, -10.832], [-6.234, 0.004, -10.726], [-3.327, 0.008, -10.726], [-4.781, 2.773, -10.404], [-7.906, -0.882, -10.211], [-1.655, 4.644, -10.206], [-3.185, 1.799, -10.008], [-6.376, 1.795, -10.007], [-4.779, -0.926, -9.853], [-7.963, -0.913, -8.2], [-1.6, 4.611, -8.198], [-3.162, 1.832, -8.06], [-6.399, 1.83, -8.058], [-4.781, -0.916, -7.949], [-1.569, 2.778, -7.507], [-0.021, 0.017, -7.507], [-4.781, 2.735, -7.434], [-6.407, -0.004, -7.432], [-3.156, -0.003, -7.432], [-6.39, -0.002, -5.486], [-3.173, -0.002, -5.486], [-4.782, 2.749, -5.485], [-0.008, 0.01, -5.535], [-1.584, 2.771, -5.536], [-0.009, 1.84, -4.869], [-4.782, -0.922, -4.874], [-6.387, 1.844, -4.873], [-1.584, 4.601, -4.869], [-3.176, 1.844, -4.872], [0.0, 1.841, -2.917], [-4.783, -0.92, -2.917], [-6.377, 1.841, -2.917], [-1.594, 4.602, -2.917], [-3.188, 1.841, -2.917], [-6.377, 0.0, -2.277], [-3.188, 0.0, -2.277], [-4.783, 2.761, -2.277], [0.0, 0.0, -2.277], [-1.594, 2.761, -2.277], [-6.377, 0.0, -0.32], [-3.188, 0.0, -0.32], [-4.783, 2.761, -0.32], [0.0, 0.0, -0.32], [-1.594, 2.761, -0.32], [0.0, 1.841, 0.32], [-4.783, -0.92, 0.32], [-6.377, 1.841, 0.32], [-1.594, 4.602, 0.32], [-3.188, 1.841, 0.32], [0.0, 1.841, 2.277], [-4.783, -0.92, 2.277], [-6.377, 1.841, 2.277], [-1.594, 4.602, 2.277], [-3.188, 1.841, 2.277], [-6.377, 0.0, 2.917], [-3.188, 0.0, 2.917], [-4.783, 2.761, 2.917], [0.0, 0.0, 2.917], [-1.594, 2.761, 2.917], [-6.399, -0.027, 4.866], [-3.2, -0.036, 4.863], [-4.798, 2.732, 4.867], [-0.004, -0.023, 4.876], [-1.596, 2.729, 4.87], [-0.007, 1.809, 5.541], [-4.809, -0.945, 5.493], [-6.39, 1.801, 5.521], [-1.599, 4.57, 5.5], [-3.198, 1.808, 5.48], [-3.211, -0.048, 8.039], [-3.213, 1.778, 7.421], [-6.393, 1.771, 7.476], [-1.608, 4.544, 7.445], [-6.405, -0.06, 8.203], [-0.023, 1.783, 7.514], [-4.83, -0.967, 7.438], [-4.802, 2.705, 8.053], [-1.636, 2.698, 8.109], [-0.022, 5.45, 8.145], [-3.427, -1.178, 10.273], [-1.925, 2.707, 10.006], [-7.888, 2.475, 10.031], [-4.625, 2.84, 9.977], [-3.346, 1.523, 11.11], [-0.672, 3.76, 11.182], [-6.294, 3.085, 11.148], [-5.962, 0.253, 10.895], [-0.984, 0.743, 12.635], [-2.871, 4.393, 12.774], [-4.762, 2.271, 13.391], [-7.234, -0.274, 13.276], [-7.335, 2.384, 14.418], [-4.822, -0.469, 14.449], [-2.126, 2.345, 14.403], [-0.782, 3.7, 16.47], [-6.098, -1.828, 16.551], [-3.415, 0.921, 16.495], [-3.444, 3.682, 16.522], [-0.768, 0.946, 16.51], [-6.088, 0.934, 16.546], [-2.106, -0.454, 18.665], [-7.429, -0.459, 18.682], [-4.764, 2.295, 18.686], [-2.112, 2.296, 19.342], [-7.432, 2.291, 19.348], [-4.77, -0.473, 19.338], [-0.794, 3.651, 21.13], [-6.108, -1.87, 21.123], [-3.449, 0.893, 21.121], [-0.801, 0.884, 21.828], [-6.111, 0.884, 21.812], [-3.455, 3.647, 21.816], [-7.433, -0.505, 23.951], [-4.786, 2.261, 23.971], [-2.135, -0.494, 23.952], [-2.133, 2.269, 23.981], [-7.436, 2.248, 23.98], [-4.784, -0.499, 23.973]]}}], "notes_on_the_results": {"notes": ["the search could add or remove atoms at the chemical potentials given, as if from a reservoir, and the interface energy includes what that gained; had the two crystals been their only source, with pure elements left over, the same cells would give 1.37 J/m², or less if those elements reacted in turn"]}, "run_times": ["structure search with the learned potential PET-MAD (131 atoms): 606 s on 16 vCPUs (AMD EPYC).", "r²SCAN relaxation in our DFT code (131 atoms): 646 s on 16 vCPUs (Intel Xeon).", "r²SCAN single point in our DFT code (131 atoms): 1,250 s on 16 vCPUs (AMD EPYC)."]}